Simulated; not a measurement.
{"formula": "Zr4CrZn3", "space_group": "P4/mmm", "property": "optical response and colour of a metal", "method": {"name": "r²SCAN", "program": "dft", "known_error": "In our tests on 21 metals, its reflectance near 633 nm missed the measured one by 4 percentage points in the median, but by 19 to 28 in copper, TiN and AuAl₂, and in an earlier test by 38 in VN."}, "notes": ["The spectrum is that of independent particles, without local fields or spin–orbit coupling. The free electrons' damping isn't calculated, but taken as 0.1 eV. The transitions between bands are smeared by 0.1 eV, and their lifetimes, which would smooth peaks and dips, are left out.", "A reflectance is a flat surface's at normal incidence, and the colour is that of its mirror reflection in daylight. They and ε are means over polarisations. The film is free-standing and has that mean ε, and the sunlight is AM1.5G. The sphere is far smaller than the wavelength, and a value for a range is a mean over photon energy.", "These are the figures of the magnetic order that is given, and can change much with that order. The plasma energy and colour can be far off if the moments are false.", "The lowest plasmon is taken as the first energy at which ε₁ rises through zero with an ε₂ under 2, or under 5 if that zero is sharp. The strongest peak of energy loss can lie far higher. Over 8 eV ε₁ often grazes zero, so the plasmon can be many eV wide, and another zero could have counted. Its energy hasn't been tested against measurement.", "The remaining notes are on the crystal's structure and ground state.", "r²SCAN puts the magnetic metals Cr, Fe and Co too low in energy beside many of their compounds, so one that has been made can seem unstable, most of all where that element is among its competing phases.", "r²SCAN can give a metal moments that are too large, or that the real one lacks, and can choose the wrong order."], "caution": "The crystal's structure or ground state is in some doubt; see the notes after the results.", "values": {"unscreened_plasma_energy_of_free_electrons_eV": 2.67, "least_unscreened_plasma_energy_over_polarisations_eV": 1.65, "polarisation_of_plasmon_and_onset": "across c", "lowest_plasmon_eV": 15.5, "interband_onset_eV": null, "reflectance_percent": {"450 nm": 52, "550 nm": 52, "633 nm": 53, "650 nm": 53}, "permittivity_at_633_nm": {"ε1": 4.9, "ε2": 23}, "interband_ε2": {"0.5 eV": 43, "0.75 eV": 36, "1 eV": 35, "1.25 eV": 26, "1.5 eV": 25, "2 eV": 22, "3 eV": 18, "5 eV": 7.0}, "colour_CIELAB": {"L*": 77, "a*": 1, "b*": 0, "C*": 1}, "sunlight_absorbed_by_an_opaque_piece_percent": 45, "daylight_through_a_10_nm_film_percent": 21, "width_of_hyperbolic_range_eV": 0.0, "absorption_of_a_small_sphere_in_water_um2_per_um3": {"400 to 700 nm": 12, "700 to 1350 nm": 4.7}, "mean_interband_ε2_from_800_to_2500_nm": 32}, "structure": {"cell": {"a": 3.297, "c": 13.49}, "sites": [["Zr", "2g", 0, 0, 0.1236], ["Zr", "2g", 0, 0, 0.3748], ["Cr", "1c", 0.5, 0.5, 0], ["Zn", "1d", 0.5, 0.5, 0.5], ["Zn", "2h", 0.5, 0.5, 0.2506]], "relaxed_in": "r²SCAN", "starting_structure": "a calculated one from the Alexandria database"}, "ground_state": {"method": "r²SCAN", "program": "dft", "energy_above_hull_meV_per_atom": 55, "magnetic_order": "ferromagnetic", "kind_of_order_is_decided_in_this_method": false}, "notes_on_the_results": {"notes": ["The free electrons' plasma energy is 2.67 eV (3.1 across c and 1.7 along c). The plasmon is given for light polarised across c, where the crystal conducts best. That polarisation's ε₁ first rises through zero at 0.61 eV, but with an ε₂ of 38 that is too damped to count as a plasmon. The lowest zero that is sharp, or has little loss, is the plasmon at 15.50 eV.", "For light polarised across c, the ε₂ of the transitions between bands is already over 1 at 0.3 eV, the lowest energy that is looked at, so no onset is given. A clear window, in which it stays under 1 just above the plasmon, is looked for only where the plasmon lies under 5 eV.", "At 633 nm, depending on the polarisation, it reflects 52% across c and 54% along c, a contrast of 2 points.", "The absorption of a small sphere of it in water has no strong, clear peak between 0.5 and 5 eV, but rises to 75 μm² per μm³ by 5 eV. The sphere's plasmon needs ε₁ near −3.5 and a small ε₂.", "From 0.3 eV, the lowest energy that is looked at, to 0.61 eV, ε₁ is negative for one polarisation and positive for another, and that is the widest of several such stretches. But to count as hyperbolic it has to be larger in size than ε₂ in both, and no such range is 0.05 eV wide. Within that stretch it comes nearest at 0.41 eV, where ε is −28 + 65i across c and 24 + 58i along c.", "The remaining notes are on the crystal's structure and ground state.", "The magnetic order is undecided, since the lowest states are too close to rank with confidence."]}, "run_times": {"this_property": ["r²SCAN single point with independent-particle optics (8 atoms, 800 k-points, 119 bands, k·p interpolation between the k-points, spin-polarised): 68 s on 16 vCPUs (AMD EPYC)."]}}